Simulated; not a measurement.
{"formula": "C16H13Br2NO", "space_group": "P2_1/m", "property": "orbital make-up of the electronic states", "method": {"name": "r²SCAN+rVV10, with Löwdin's projections of the states", "program": "our DFT code", "known_error": "In our tests on 61 crystals, our DFT code and VASP agreed within 0.05 eV on a centre and 1 point on a share nine times in ten, but another choice of orbitals often changes a share by 10 to 60% of itself, and typically moves a centre by 0.1 eV, or by 0.3 for an early metal's d and 0.7 for a metal's p."}, "notes": ["Our DFT code projects the states on free atoms' orbitals, made orthogonal by Löwdin's method, and our own script averages over energy, so counts and shares are approximate.", "A shell's centre is the mean energy of the middle 80% of its filled states, over all its element's atoms, and its marks are the means around their 10% and 90% points. Its count includes its share of the bonds, so a formally empty shell has one too.", "What a shell has below the lowest energy that is counted, as in the 2s bands of N, O and F, is left out, so its count can be short.", "Energies are from the valence-band top, and states are counted down to −12 eV. A shell may have gaps between its marks, so its centre is a mean and needn't be a level. Weight in a distant band can pull a mark far out, and the centre too.", "The shares of the highest filled and the lowest empty state are means over any states that are degenerate with them. Those within 0.3 eV can differ, since a flatter band nearby can outweigh that state.", "The rest of the states lies in shells that aren't named, such as most elements' outer s, or in no orbital, as between the atoms.", "These states are calculated without spin–orbit coupling, which would split Br 4p.", "The remaining notes are on the crystal's structure and ground state.", "In a crystal of molecules, the gap in r²SCAN+rVV10 was typically 35 to 45% narrower than by G₀W₀ in our tests."], "values": {"filled_shells": {"C 2p": {"electrons_per_atom": 2.7, "centre_eV": -5.1, "lower_mark_eV": -9.3, "upper_mark_eV": -1.4}, "H 1s": {"electrons_per_atom": 0.6, "centre_eV": -5.69, "lower_mark_eV": -9.6, "upper_mark_eV": -3.3}, "O 2p": {"electrons_per_atom": 4.6, "centre_eV": -5.1, "lower_mark_eV": -9.4, "upper_mark_eV": -1.4}, "N 2p": {"electrons_per_atom": 3.5, "centre_eV": -4.36, "lower_mark_eV": -8.9, "upper_mark_eV": -1.4}, "Br 4p": {"electrons_per_atom": 5.0, "centre_eV": -2.84, "lower_mark_eV": -5.9, "upper_mark_eV": -1.4}}, "shares_within_0.3_eV_of_the_valence_band_top_percent": {"C 2p": 67, "O 2p": 13, "Br 4p": 12, "N 2p": 7, "the rest": 1}, "shares_within_0.3_eV_of_the_conduction_band_bottom_percent": {"C 2p": 78, "N 2p": 15, "O 2p": 2, "the rest": 4}, "shares_of_the_highest_filled_state_percent": {"C 2p": 72, "O 2p": 12, "Br 4p": 9, "N 2p": 5, "the rest": 1}, "shares_of_the_lowest_empty_state_percent": {"C 2p": 81, "N 2p": 12, "O 2p": 2, "H 1s": 1, "the rest": 4}}, "structure": {"cell": {"a": 8.54, "b": 6.772, "c": 12.288, "beta": 107.66}, "sites": [["C", "2e", 0.0155, 0.25, 0.3857], ["C", "2e", 0.1022, 0.25, 0.574], ["C", "2e", 0.1055, 0.25, 0.6878], ["C", "2e", 0.2027, 0.25, 0.4155], ["C", "2e", 0.247, 0.25, 0.5436], ["C", "2e", 0.2586, 0.25, 0.7709], ["C", "2e", 0.398, 0.25, 0.6259], ["C", "2e", 0.4029, 0.25, 0.7403], ["C", "2e", 0.6185, 0.25, 0.1477], ["C", "2e", 0.6719, 0.25, 0.0523], ["C", "2e", 0.7276, 0.25, 0.2589], ["C", "2e", 0.8396, 0.25, 0.0669], ["C", "2e", 0.8993, 0.25, 0.2721], ["C", "2e", 0.9522, 0.25, 0.1744], ["C", "4f", 0.2707, 0.0621, 0.3759], ["H", "2e", 0.0817, 0.25, 0.183], ["H", "2e", 0.2648, 0.25, 0.8605], ["H", "2e", 0.5108, 0.25, 0.6029], ["H", "2e", 0.5218, 0.25, 0.8048], ["H", "2e", 0.5832, 0.25, 0.9684], ["H", "2e", 0.7707, 0.25, 0.4181], ["H", "2e", 0.9929, 0.25, 0.7112], ["H", "4f", 0.2281, 0.0423, 0.2836], ["H", "4f", 0.2357, 0.5676, 0.4159], ["H", "4f", 0.4045, 0.0724, 0.4017], ["O", "2e", 0.6702, 0.25, 0.3477], ["N", "2e", 0.9646, 0.25, 0.4762], ["Br", "2e", 0.3891, 0.25, 0.1242], ["Br", "2e", 0.9132, 0.25, 0.9356]], "relaxed_in": "r²SCAN+rVV10", "starting_structure": "a measured one from the Crystallography Open Database"}, "ground_state": {"method": "r²SCAN+rVV10", "program": "our DFT code", "energy_above_hull_meV_per_atom": 232, "magnetic_order": "none"}, "run_times": {"this_property": ["Our DFT code, r²SCAN+rVV10 single point with density of states (66 atoms, 36 k-points, 280-point k-mesh for the density of states): 2.7 min on 16 vCPUs (Intel Xeon)."]}}